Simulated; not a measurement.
{"formula": "Al2SnO4", "space_group": "Ama2", "property": "lattice thermal conductivity", "of": {"temperature_K": 300}, "method": {"name": "the phonons' Boltzmann equation with three-phonon, four-phonon and isotope scattering, and wave-like tunnelling between branches, on forces from r²SCAN", "program": "The DFT code, phono3py 4.13 and FourPhonon 1.3, with our own scripts for the force constants", "known_error": "In our test of r²SCAN near 300 K on 44 crystals that are bonded in three dimensions, it lay typically 13% above single crystals' measured values and 50% above polycrystals', and one in ten was off by a factor of 2."}, "notes": ["The crystal is taken as perfectly ordered, and any mixing of its elements on one kind of site, as in a solid solution, would usually lower the conductivity, and greatly if their masses differ widely.", "The conductivity is a mean over directions, for the perfect lattice as it is at 0 K, whether or not that survives to this temperature.", "The force constants were fitted to the forces in 100 randomly displaced supercells, with Born charges found by perturbation theory with r²SCAN.", "The strongest bonds set the cubic forces' share, which says little of a loosely held atom.", "The carriers' medians are weighted by the heat that each mode carries, and that of the free path needn't be the product of the other two. These medians follow whichever modes still carry the heat, so more scattering can raise them.", "Branches are counted from the lowest at each wavevector.", "The phonons' mesh has 630 wavevectors, and a listed mode's share of the heat is that of all its equivalent wavevectors together. The modes nearest Γ also stand for the longer waves that the mesh misses, so their shares, and those of the lowest frequencies, depend on the mesh.", "Tunnelling between branches is in the conductivity, and is left out of the shares of the heat and of the medians.", "An element's sites are numbered in the order in which the structure lists them.", "Wavevectors q are in the reciprocal axes of the conventional cell. After ≡ comes the shortest equivalent one.", "The values leave out spin–orbit coupling.", "The remaining notes are on the crystal's structure and ground state.", "The gap in r²SCAN is typically 20 to 30% too narrow, by our tests."], "values": {"conductivity_W_per_m_K": 5.4, "conductivity_by_axis_W_per_m_K": {"a": 5.3, "b": 5.4, "c": 5.4}, "isotopically_pure_conductivity_W_per_m_K": 5.4, "conductivity_in_100_nm_grains_W_per_m_K": 3.7, "conductivity_by_axis_within_one_100_nm_grain_W_per_m_K": {"a": 3.2, "b": 4.1, "c": 3.7}, "frequency_below_which_heat_is_carried_in_100_nm_grains_cm-1": {"50%": 81, "90%": 358}, "percent_of_heat_by_the_lowest_three_branches_in_100_nm_grains": 51, "lattice_thermal_diffusivity_mm2_per_s": 2.6, "isochoric_heat_capacity_MJ_per_m3_K": 2.07, "heat_carriers": {"median_free_path_nm": 29, "median_speed_km_per_s": 2.8, "median_lifetime_ps": 10, "percent_of_heat_capacity_that_carries_half_the_heat": 1.1}, "frequency_below_which_heat_is_carried_cm-1": {"50%": 54, "90%": 299}, "percent_of_heat_by_frequency_cm-1": {"0 to 50": 45, "50 to 100": 26, "100 to 150": 7, "150 to 200": 6, "200 to 250": 4, "250 to 300": 3, "300 to 350": 3, "350 to 400": 1, "400 to 450": 1, "over 450": 5}, "percent_of_heat_by_branch": {"1": 18, "2": 28, "3": 21, "4": 3, "5": 3, "6": 3, "7 to 42": 24}, "modes_that_carry_the_most_heat": [{"branch": 3, "at": "q = (1/7, 0, 0)", "equivalent_wavevectors": 2, "frequency_cm-1": 32, "speed_km_per_s": 5.1, "lifetime_ps": 87, "percent_of_heat": 4.3}, {"branch": 2, "at": "q = (1/7, 0, 0)", "equivalent_wavevectors": 2, "frequency_cm-1": 21, "speed_km_per_s": 3.6, "lifetime_ps": 140, "percent_of_heat": 3.6}, {"branch": 3, "at": "q = (0, 0, 1/9)", "equivalent_wavevectors": 2, "frequency_cm-1": 44, "speed_km_per_s": 5.6, "lifetime_ps": 30, "percent_of_heat": 2.6}, {"branch": 3, "at": "q = (1/7, 0, 1/9)", "equivalent_wavevectors": 4, "frequency_cm-1": 54, "speed_km_per_s": 5.0, "lifetime_ps": 24, "percent_of_heat": 2.5}, {"branch": 2, "at": "q = (1/7, 1/5, 1/9)", "equivalent_wavevectors": 8, "frequency_cm-1": 39, "speed_km_per_s": 3.2, "lifetime_ps": 30, "percent_of_heat": 2.4}, {"branch": 2, "at": "q = (1/7, 1/5, 0)", "equivalent_wavevectors": 4, "frequency_cm-1": 28, "speed_km_per_s": 2.9, "lifetime_ps": 66, "percent_of_heat": 2.4}, {"branch": 2, "at": "q = (0, 1/5, 1/9)", "equivalent_wavevectors": 4, "frequency_cm-1": 36, "speed_km_per_s": 3.4, "lifetime_ps": 46, "percent_of_heat": 2.3}, {"branch": 2, "at": "q = (1/7, 0, 1/9)", "equivalent_wavevectors": 4, "frequency_cm-1": 31, "speed_km_per_s": 3.4, "lifetime_ps": 43, "percent_of_heat": 2.2}], "heat_capacity_weighted_anharmonic_linewidth_percent_of_frequency": 1.6, "cubic_forces_at_classical_thermal_displacements_percent_of_harmonic": 15, "four_phonon_percent_of_heat_carrying_phonons_scattering": 13, "tunnelling_percent_of_conductivity": 6}, "structure": {"cell": {"a": 8.311, "b": 9.404, "c": 5.036}, "sites": [["Al", "8c", 0.0533, 0.1704, 0], ["Sn", "4b", 0.25, 0.051, 0.4803], ["O", "4a", 0, 0, 0.0947], ["O", "4b", 0.25, 0.1839, 0.1405], ["O", "8c", 0.0666, 0.1977, 0.6534]], "relaxed_in": "r²SCAN", "starting_structure": "a calculated one, made by putting other elements into a structure from the Materials Project or the Crystallography Open Database and relaxing it with the learned potential PET-OMat"}, "ground_state": {"method": "r²SCAN", "program": "dft", "energy_above_hull_meV_per_atom": 82, "magnetic_order": "none"}, "notes_on_the_results": {"notes": ["The conductivity would be 16% higher without four-phonon scattering, and 1% lower in the relaxation-time approximation.", "Our own correction for the longest sound waves, which phono3py's mesh samples poorly, gives 13% of the conductivity.", "The grains' walls are taken to scatter every phonon. The conductivity in grains includes 0.33 W/(m K) of tunnelling, which was calculated again with the walls' scattering added to the modes' widths. The values by axis within one grain include tunnelling.", "Tunnelling isn't calculated again for the mean values without four-phonon scattering and with one isotope of each element, but is held at 0.33 W/(m K).", "By the fitted force constants, the lowest optical mode at Γ is 72 cm⁻¹, with 45% of its kinetic energy on O (31% on O3), 36% on Al and 20% on Sn; and the lowest mode of the waves that double the cell, at the zone-boundary point q = (0, 0, 1) ≡ (0, 1, 0), is 44 cm⁻¹, moving the atoms mostly along c, with 72% of its kinetic energy on Sn, 15% on O and 13% on Al. A mode can be low because its atoms are heavy, so these shares needn't show which atom is held most loosely.", "A separate calculation of its harmonic spectrum, by frozen waves, found no imaginary mode at its own wavevectors."]}, "run_times": {"this_property": ["Drawing of randomly displaced supercells: 2 s on 4 vCPUs (AMD EPYC).", "r²SCAN single point, 70 runs: from 7 s (70 atoms, 4 k-points) to 25 s (70 atoms, 2×2×2 k-mesh) on 16 vCPUs, summing to 14 min.", "r²SCAN single point, 34 runs: from 15 s (42 atoms, 6 k-points) to 28 s (56 atoms, 6 k-points) on 4 vCPUs (AMD EPYC), summing to 12 min.", "r²SCAN DFPT permittivity and Born charges with their ground state (14 atoms, 48 k-points, further k-points of its own for the field's response): 11 s on 16 vCPUs (AMD EPYC).", "phono3py and FourPhonon, phonon Boltzmann transport with three-phonon scattering and randomly sampled four-phonon processes, after a fit of force constants to given forces (14 atoms, 630 three-phonon q-points): 5.6 min on 16 vCPUs (AMD EPYC).", "Together these used 6.0 vCPU-hours."]}}